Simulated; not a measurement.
{"formula": "SrCaSn2O6", "space_group": "Pmn2_1", "property": "infrared spectrum", "method": {"name": "r²SCAN, from the harmonic vibrations at Γ and the Born charges", "program": "dft", "known_error": "In our tests of r²SCAN on 200 measured infrared and Raman lines of 41 crystals, half of the frequencies were within 1.6% and nine in ten within 7%, soft ones worst, but no intensity was compared with a measurement."}, "notes": ["By symmetry, the optical modes are 13A2, seen in Raman spectra alone; and 16A1 + 12B1 + 16B2, seen in both Raman and infrared spectra.", "Only a few kinds of bond are examined in naming a mode's motion, so it may also stretch others.", "The lines are at their harmonic, transverse frequencies. Stability away from Γ wasn't calculated. Intensities are areas, averaged over directions and for a mole of the formula as it's written. A relative one has the largest as 100, and is null where symmetry forbids the line. Brackets give the direction of the field that is absorbed. Only the main shares of the kinetic energy are given.", "The values leave out spin–orbit coupling.", "The remaining notes are on the crystal's structure and ground state.", "The gap in r²SCAN is typically 20 to 30% too narrow, by our tests."], "caution": "Some of these results are doubtful; see the notes after them.", "values": {"infrared_active_lines": 44, "strongest_line_cm-1": 615, "its_intensity_km_per_mol": 860, "total_intensity_km_per_mol": 7385, "highest_polar_longitudinal_frequency_cm-1": 741, "lines": [{"frequency_cm-1": 98, "symmetry": "A2", "relative_intensity": null, "raman_active": true, "kinetic_energy": "Sn 35%, Sr 27%, O 26%"}, {"frequency_cm-1": 111, "symmetry": "A1 (∥ c)", "relative_intensity": 1, "raman_active": true, "kinetic_energy": "Sr 83%"}, {"frequency_cm-1": 119, "symmetry": "B1 (∥ a)", "relative_intensity": 12, "raman_active": true, "kinetic_energy": "Sn 63%, O 30%"}, {"frequency_cm-1": 121, "symmetry": "B2 (∥ b)", "relative_intensity": 4, "raman_active": true, "kinetic_energy": "Sr 77%, Sn 16%"}, {"frequency_cm-1": 129, "symmetry": "A1 (∥ c)", "relative_intensity": 4, "raman_active": true, "kinetic_energy": "O 72%, Ca 18%"}, {"frequency_cm-1": 141, "symmetry": "A2", "relative_intensity": null, "raman_active": true, "kinetic_energy": "Sn 42%, Sr 42%"}, {"frequency_cm-1": 153, "symmetry": "B1 (∥ a)", "relative_intensity": 30, "raman_active": true, "kinetic_energy": "Sr 43%, Sn 27%, O 15%"}, {"frequency_cm-1": 156, "symmetry": "A2", "relative_intensity": null, "raman_active": true, "kinetic_energy": "Sn 91%"}, {"frequency_cm-1": 158, "symmetry": "B1 (∥ a)", "relative_intensity": 5, "raman_active": true, "kinetic_energy": "Ca 48%, Sr 34%"}, {"frequency_cm-1": 160, "symmetry": "B2 (∥ b)", "relative_intensity": 2, "raman_active": true, "kinetic_energy": "Sr 39%, Ca 30%, Sn 24%"}, {"frequency_cm-1": 162, "symmetry": "A1 (∥ c)", "relative_intensity": 0, "raman_active": true, "kinetic_energy": "Ca 50%, Sn 25%, Sr 19%"}, {"frequency_cm-1": 165, "symmetry": "A2", "relative_intensity": null, "raman_active": true, "kinetic_energy": "O 75%, Sr 17%"}, {"frequency_cm-1": 168, "symmetry": "B2 (∥ b)", "relative_intensity": 7, "raman_active": true, "kinetic_energy": "Sr 46%, Ca 37%"}, {"frequency_cm-1": 173, "symmetry": "A1 (∥ c)", "relative_intensity": 18, "raman_active": true, "kinetic_energy": "Sr 44%, Ca 26%, O 16%"}, {"frequency_cm-1": 187, "symmetry": "B2 (∥ b)", "relative_intensity": 8, "raman_active": true, "kinetic_energy": "O 76%, Ca 17%"}, {"frequency_cm-1": 201, "symmetry": "A2", "relative_intensity": null, "raman_active": true, "kinetic_energy": "Ca 66%, O 24%"}, {"frequency_cm-1": 211, "symmetry": "B2 (∥ b)", "relative_intensity": 5, "raman_active": true, "kinetic_energy": "Sn 65%, O 28%"}, {"frequency_cm-1": 218, "symmetry": "B2 (∥ b)", "relative_intensity": 6, "raman_active": true, "kinetic_energy": "Ca 62%, O 27%"}, {"frequency_cm-1": 226, "symmetry": "A1 (∥ c)", "relative_intensity": 6, "raman_active": true, "kinetic_energy": "Ca 46%, O 35%"}, {"frequency_cm-1": 227, "symmetry": "A2", "relative_intensity": null, "raman_active": true, "kinetic_energy": "O 86%"}, {"frequency_cm-1": 242, "symmetry": "B1 (∥ a)", "relative_intensity": 54, "raman_active": true, "kinetic_energy": "Sn 59%, O 38%"}, {"frequency_cm-1": 244, "symmetry": "A1 (∥ c)", "relative_intensity": 47, "raman_active": true, "kinetic_energy": "Sn 60%, O 37%"}, {"frequency_cm-1": 249, "symmetry": "A1 (∥ c)", "relative_intensity": 5, "raman_active": true, "kinetic_energy": "O 63%, Ca 20%, Sn 16%"}, {"frequency_cm-1": 255, "symmetry": "B2 (∥ b)", "relative_intensity": 21, "raman_active": true, "kinetic_energy": "O 88%"}, {"frequency_cm-1": 262, "symmetry": "A2", "relative_intensity": null, "raman_active": true, "kinetic_energy": "Sn 86%"}, {"frequency_cm-1": 263, "symmetry": "B1 (∥ a)", "relative_intensity": 2, "raman_active": true, "kinetic_energy": "Sn 59%, O 32%"}, {"frequency_cm-1": 266, "symmetry": "A1 (∥ c)", "relative_intensity": 3, "raman_active": true, "kinetic_energy": "O 70%, Sn 24%"}, {"frequency_cm-1": 271, "symmetry": "A1 (∥ c)", "relative_intensity": 0, "raman_active": true, "kinetic_energy": "O 56%, Sn 29%"}, {"frequency_cm-1": 288, "symmetry": "B2 (∥ b)", "relative_intensity": 74, "raman_active": true, "kinetic_energy": "O 51%, Sn 31%"}, {"frequency_cm-1": 291, "symmetry": "B1 (∥ a)", "relative_intensity": 0, "raman_active": true, "kinetic_energy": "O 86%"}, {"frequency_cm-1": 294, "symmetry": "B2 (∥ b)", "relative_intensity": 51, "raman_active": true, "kinetic_energy": "Sn 42%, O 37%, Ca 15%"}, {"frequency_cm-1": 314, "symmetry": "A1 (∥ c)", "relative_intensity": 0, "raman_active": true, "kinetic_energy": "O 94%"}, {"frequency_cm-1": 327, "symmetry": "A2", "relative_intensity": null, "raman_active": true, "kinetic_energy": "O 86%"}, {"frequency_cm-1": 342, "symmetry": "B2 (∥ b)", "relative_intensity": 0, "raman_active": true, "kinetic_energy": "O 96%"}, {"frequency_cm-1": 344, "symmetry": "A2", "relative_intensity": null, "raman_active": true, "kinetic_energy": "O 83%"}, {"frequency_cm-1": 348, "symmetry": "A1 (∥ c)", "relative_intensity": 38, "raman_active": true, "kinetic_energy": "O 60%, Sn 34%"}, {"frequency_cm-1": 349, "symmetry": "B1 (∥ a)", "relative_intensity": 86, "raman_active": true, "kinetic_energy": "O 78%, Sn 21%"}, {"frequency_cm-1": 364, "symmetry": "A1 (∥ c)", "relative_intensity": 86, "raman_active": true, "kinetic_energy": "O 77%, Sn 20%"}, {"frequency_cm-1": 388, "symmetry": "A1 (∥ c)", "relative_intensity": 0, "raman_active": true, "kinetic_energy": "O 93%"}, {"frequency_cm-1": 399, "symmetry": "B2 (∥ b)", "relative_intensity": 1, "raman_active": true, "kinetic_energy": "O 97%"}, {"frequency_cm-1": 406, "symmetry": "B2 (∥ b)", "relative_intensity": 1, "raman_active": true, "kinetic_energy": "O 83%, Sn 15%"}, {"frequency_cm-1": 416, "symmetry": "B1 (∥ a)", "relative_intensity": 0, "raman_active": true, "kinetic_energy": "O 100%"}, {"frequency_cm-1": 424, "symmetry": "A1 (∥ c)", "relative_intensity": 1, "raman_active": true, "kinetic_energy": "O 100%"}, {"frequency_cm-1": 451, "symmetry": "B2 (∥ b)", "relative_intensity": 0, "raman_active": true, "kinetic_energy": "O 99%"}, {"frequency_cm-1": 470, "symmetry": "B2 (∥ b)", "relative_intensity": 8, "raman_active": true, "kinetic_energy": "O 82%, Sn 17%"}, {"frequency_cm-1": 495, "symmetry": "A2", "relative_intensity": null, "raman_active": true, "kinetic_energy": "O 100%", "motion": "stretches Sn–O"}, {"frequency_cm-1": 499, "symmetry": "B1 (∥ a)", "relative_intensity": 0, "raman_active": true, "kinetic_energy": "O 100%", "motion": "stretches Sn–O"}, {"frequency_cm-1": 503, "symmetry": "A1 (∥ c)", "relative_intensity": 0, "raman_active": true, "kinetic_energy": "O 100%", "motion": "stretches Sn–O"}, {"frequency_cm-1": 610, "symmetry": "B1 (∥ a)", "relative_intensity": 0, "raman_active": true, "kinetic_energy": "O 95%", "motion": "stretches Sn–O"}, {"frequency_cm-1": 614, "symmetry": "A2", "relative_intensity": null, "raman_active": true, "kinetic_energy": "O 95%", "motion": "stretches Sn–O"}, {"frequency_cm-1": 615, "symmetry": "B2 (∥ b)", "relative_intensity": 100, "raman_active": true, "kinetic_energy": "O 95%", "motion": "stretches Sn–O"}, {"frequency_cm-1": 627, "symmetry": "B1 (∥ a)", "relative_intensity": 90, "raman_active": true, "kinetic_energy": "O 95%", "motion": "stretches Sn–O"}, {"frequency_cm-1": 628, "symmetry": "A2", "relative_intensity": null, "raman_active": true, "kinetic_energy": "O 95%", "motion": "stretches Sn–O"}, {"frequency_cm-1": 638, "symmetry": "A1 (∥ c)", "relative_intensity": 78, "raman_active": true, "kinetic_energy": "O 96%", "motion": "stretches Sn–O"}, {"frequency_cm-1": 690, "symmetry": "A2", "relative_intensity": null, "raman_active": true, "kinetic_energy": "O 98%", "motion": "stretches Sn–O"}, {"frequency_cm-1": 718, "symmetry": "B2 (∥ b)", "relative_intensity": 2, "raman_active": true, "kinetic_energy": "O 100%", "motion": "stretches Sn–O"}, {"frequency_cm-1": 737, "symmetry": "B1 (∥ a)", "relative_intensity": 1, "raman_active": true, "kinetic_energy": "O 100%", "motion": "stretches Sn–O"}]}, "structure": {"cell": {"a": 7.989, "b": 5.718, "c": 5.622}, "sites": [["Sr", "2a", 0, 0.218, 0], ["Ca", "2a", 0, 0.698, 0.4785], ["Sn", "4b", 0.2493, 0.7526, 0.9925], ["O", "2a", 0, 0.2821, 0.5675], ["O", "2a", 0, 0.7719, 0.8938], ["O", "4b", 0.2009, 0.9524, 0.2926], ["O", "4b", 0.2068, 0.4676, 0.2087]], "relaxed_in": "r²SCAN", "starting_structure": "a calculated one from the Open Quantum Materials Database"}, "ground_state": {"method": "r²SCAN", "program": "dft", "energy_above_hull_meV_per_atom": 10, "magnetic_order": "none"}, "notes_on_the_results": {"notes": ["The second strongest line, at 627 cm⁻¹, is 90% as strong as the strongest, so a small error could make them change places.", "The Born charges, as means over directions and each element's atoms, are 2.47 for Sr, 2.44 for Ca, 4.26 for Sn and −2.24 for O. A line's dipole needn't follow from the mean Born charges, since their principal values run from −3.06 to −1.72 for O."]}, "run_times": {"this_property": ["r²SCAN DFPT Γ-point phonons, permittivity and Born charges with their ground state (20 atoms, 72 k-points, further k-points of its own for the field's response): 88 s on 16 vCPUs (Intel Xeon)."]}}